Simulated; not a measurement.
{"formula": "GdH2", "space_group": "Fm-3m", "property": "altermagnetism and spin splitting", "method": {"name": "r²SCAN", "program": "dft", "known_error": "Its classing of a given order agreed with a second analysis for all 137 antiferromagnets in our tests, so it is as sure as the calculated order and structure."}, "notes": ["In the calculated order, spins are opposed in half of the Gd–Gd pairs at 3.74 Å and in all at 5.29 Å. The real crystal's pattern can be another.", "The remaining notes are on the crystal's structure and ground state.", "r²SCAN can choose the wrong magnetic order in a metal."], "caution": "The crystal's structure or ground state is in some doubt; see the notes after the results.", "values": {"is_altermagnet": false, "largest_spin_moment_within_a_sphere_μB": 6.93}, "structure": {"cell": {"a": 5.288}, "sites": [["Gd", "4a", 0, 0, 0], ["H", "8c", 0.25, 0.25, 0.25]], "relaxed_in": "r²SCAN", "starting_structure": "a measured one from the Crystallography Open Database"}, "ground_state": {"method": "r²SCAN", "program": "dft", "energy_above_hull_meV_per_atom": 0, "magnetic_order": "antiferromagnetic"}, "notes_on_the_results": {"notes": ["It isn't an altermagnet, since a translation takes one spin's atoms to the other's, which makes the two spins' bands the same at every k-point. None of the orders that were searched is one.", "The remaining notes are on the crystal's structure and ground state.", "In its magnetic order, a distortion strains the crystal by up to 0.3%, which is averaged out in the structure that is given."]}}